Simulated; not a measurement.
{"formula": "AuScSnS3", "space_group": "Cmcm", "property": "relaxed structure and formation energy", "method": {"name": "r²SCAN", "program": "dft", "known_error": "On compounds other than oxides and halides in our tests, it missed measured formation enthalpies by 0.06 eV per atom and volumes by 1.6% on average. Its competing phases and elements may have used any of our builds. Put on one zero, their energies agreed within 0.13 meV per atom in nine of ten, but about one magnetic run in fifty ended in another state."}, "notes": ["The values with spin–orbit coupling rest on a further run, with no atom moved. All the others leave it out.", "The hull is built from a list of measured and predicted phases of these elements, in the same method. Most of those were relaxed by a learned potential and then loosely by DFT, which in a few left the potential's cell as it was.", "In our tests the cohesive energies of 22 transition metals missed by 0.4 eV per atom on average, and a compound carries its elements' errors in proportion.", "A label such as S1 counts that element's sites, in the structure's order.", "The formation energy is relative to fcc Au, hcp Sc (ferromagnetic in r²SCAN, unlike the real metal; the moments lower that metal by about 40 meV per Sc atom), grey Sn and orthorhombic S₈.", "Our list of phases has no other structure of this formula, so none was compared."], "caution": "Some of these results are doubtful; see the notes after them.", "structure": {"cell": {"a": 3.824, "b": 14.033, "c": 10.025}, "sites": [["Au", "4c", 0, 0.3421, 0.25], ["Sc", "4a", 0, 0, 0], ["Sn", "4c", 0, 0.6839, 0.25], ["S", "4c", 0, 0.0511, 0.25], ["S", "8f", 0, 0.3751, 0.0216]], "relaxed_in": "r²SCAN", "before_relaxation": {"source": "a calculated one from the Open Quantum Materials Database", "space_group": "Pnma", "cell": {"a": 10.057, "b": 3.853, "c": 14.125}, "sites": [["Au", "4c", 0.2404, 0.25, 0.0952], ["Sc", "4c", 0.0153, 0.25, 0.7433], ["Sn", "4c", 0.2528, 0.25, 0.435], ["S", "4c", 0.0128, 0.25, 0.1321], ["S", "4c", 0.2609, 0.25, 0.8024], ["S", "4c", 0.4712, 0.25, 0.1207]]}}, "values": {"formation_energy_eV_per_atom": -1.081, "energy_above_hull_meV_per_atom": 39, "cohesive_energy_eV_per_atom": 4.34, "band_gap_eV": 0.67, "gap_is_direct": false, "least_direct_gap_eV": 1.28, "density_g_per_cm3": 5.64, "volume_Å3_per_atom": 22.42, "magnetic_order": "none", "formation_energy_with_spin_orbit_eV_per_atom": -1.074, "band_gap_with_spin_orbit_eV": 0.62, "least_direct_gap_with_spin_orbit_eV": 1.17, "dimensions_of_bonding": 3, "is_polar": false, "nearest_neighbours_Å": {"Au–S": 2.34, "Sc–S": 2.6, "Sn–S": 2.67}, "neighbours": {"Au": "2 S at 2.34 Å (157° apart) and 2 Sn at 2.93 Å [2 more S at 3.50 Å]", "Sc": "6 S (4 at 2.60 and 2 at 2.61 Å) [ScS₆ octahedron, angles 84 to 96°]", "Sn": "4 S (2 at 2.67 and 2 at 2.85 Å) and 2 Au at 2.93 Å [SnS₄, all to one side, with angles of 78, 91 and 146°]", "S1": "2 Sc at 2.61 Å and 2 Sn at 2.67 Å", "S2": "1 Au at 2.34 Å, 2 Sc at 2.60 Å and 1 Sn at 2.85 Å"}, "shortest_distances_of_other_pairs_Å": {"Au–Au": 3.82, "Sc–Sc": 3.82, "Sn–Sn": 3.82, "Au–Sc": 3.85}, "lowest_mixture_of_other_formulas": [{"formula": "Sc2S3", "space_group": "Fddd", "share_of_atoms": 0.417, "formation_energy_eV_per_atom": -2.197, "structure_is_from": "the Materials Project"}, {"formula": "Sn2S3", "space_group": "Pnma", "share_of_atoms": 0.417, "formation_energy_eV_per_atom": -0.491, "structure_is_from": "the Materials Project"}, {"formula": "Au", "share_of_atoms": 0.167}], "energy_above_that_mixture_meV_per_atom": 39}, "notes_on_the_results": {"notes": ["DFT reaches this structure both by itself and after a learned potential has taken the relaxation's first steps. No distortion of lower symmetry was looked for, except any that an order of spins or orbitals brings, so the crystal may be unstable against one.", "With a gap as narrow as this crystal's, r²SCAN can put the wrong valley lowest, as it does in Ge.", "The crystal's relaxation began in space group Pnma with 24 atoms in the primitive cell, and ended within 0.03 Å of the higher symmetry of space group Cmcm.", "Through its 6 S, Sc shares edges with 2 Sc and 4 Sn, and corners with 2 Sc (Sc–S–Sc 148°). Through its 4 S, Sn shares edges with 4 Sc, and corners with 2 Sn (Sn–S–Sn 91°). That count leaves out Au.", "No moments survive from a start with parallel spins.", "The band gap is indirect, from Γ to the zone-boundary point k = (0.5, 0.5, 0.5). The least direct gap lies at a point near k = (0.33, 1, 0.45). Here k is in the reciprocal axes of the conventional cell.", "At its size, the gap in r²SCAN is typically 20 to 40% too narrow, by our tests, and can be under half the real one."]}, "run_times": {"relaxation_and_ground_state": ["The learned potential PET-MAD, first guess at the structure, which DFT may not use (24 atoms): 15 s on 4 vCPUs (AMD EPYC).", "r²SCAN single point, 6 runs: from 12 s (12 atoms, 81 k-points) to 32 s (24 atoms, 20 k-points, spin-polarised) on 4 vCPUs (Intel Xeon), summing to 2.1 min.", "r²SCAN single point, 2 runs (24 atoms, 96 k-points): 10 to 21 s each on 16 vCPUs.", "r²SCAN relaxation, 5 runs: from 5 s (12 atoms, 80 k-points, 2 steps) to 19 s (24 atoms, 48 k-points, 7 steps) on 16 vCPUs, summing to 59 s.", "r²SCAN single point with band energies (12 atoms, 96 k-points, bands at 100 k-points): 8 s on 16 vCPUs (AMD EPYC).", "r²SCAN single point with band energies, 3 runs (12 atoms, 96 k-points): from 18 s (bands at 25 k-points) to 21 s (bands at 27 k-points) on 4 vCPUs (Intel Xeon), summing to 58 s.", "r²SCAN+SOC single point with band energies (12 atoms, 81 k-points, bands at 13 k-points): 14 s on 16 vCPUs (Intel Xeon).", "Together these used 43 vCPU-minutes."]}}